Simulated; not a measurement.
{"formula": "KBeScSe3", "space_group": "Cmcm", "property": "relaxed structure and formation energy", "method": {"name": "r²SCAN", "program": "dft", "known_error": "On compounds other than oxides and halides in our tests, it missed measured formation enthalpies by 0.06 eV per atom and volumes by 1.6% on average. Its competing phases and elements may have used any of our builds. Put on one zero, their energies agreed within 0.13 meV per atom in nine of ten, but about one magnetic run in fifty ended in another state."}, "notes": ["A learned potential took the relaxation's first steps, and DFT finished it. No distortion of lower symmetry was looked for, except any that an order of spins or orbitals brings, so the crystal may be unstable against one.", "The hull is built from a list of measured and predicted phases of these elements, in the same method. Most of those were relaxed by a learned potential and then loosely by DFT, which in a few left the potential's cell as it was.", "In our tests the cohesive energies of 22 transition metals missed by 0.4 eV per atom on average, and a compound carries its elements' errors in proportion.", "A label such as Se1 counts that element's sites, in the structure's order.", "Our list of phases has no other structure of this formula, so none was compared.", "The gap in r²SCAN is typically 20 to 30% too narrow, by our tests."], "structure": {"cell": {"a": 3.854, "b": 14.614, "c": 10.312}, "sites": [["K", "4c", 0, 0.2567, 0.25], ["Be", "4c", 0, 0.5367, 0.25], ["Sc", "4a", 0, 0, 0], ["Se", "4c", 0, 0.9426, 0.25], ["Se", "8f", 0, 0.3807, 0.5692]], "relaxed_in": "r²SCAN", "before_relaxation": {"source": "a calculated one from the Open Quantum Materials Database", "space_group": "Cmcm", "cell": {"a": 3.858, "b": 14.828, "c": 10.36}, "sites": [["K", "4c", 0, 0.2551, 0.25], ["Be", "4c", 0, 0.5346, 0.25], ["Sc", "4a", 0, 0, 0], ["Se", "4c", 0, 0.9416, 0.25], ["Se", "8f", 0, 0.382, 0.5698]]}}, "values": {"formation_energy_eV_per_atom": -1.561, "energy_above_hull_meV_per_atom": 6, "cohesive_energy_eV_per_atom": 4.27, "band_gap_eV": 1.93, "gap_is_direct": false, "least_direct_gap_eV": 2.03, "density_g_per_cm3": 3.77, "volume_Å3_per_atom": 24.2, "magnetic_order": "none", "dimensions_of_bonding": 3, "is_polar": false, "nearest_neighbours_Å": {"Be–Se": 2.22, "Sc–Se": 2.69, "K–Se": 3.33}, "neighbours": {"K": "8 Se (2 at 3.33, 4 at 3.35 and 2 at 3.76 Å) and 2 Be at 3.75 Å", "Be": "4 Se (2 at 2.22 and 2 at 2.37 Å) [BeSe₄ tetrahedron]", "Sc": "6 Se (4 at 2.69 and 2 at 2.71 Å) [ScSe₆ octahedron]", "Se1": "2 Be at 2.37 Å (109° apart), 2 Sc at 2.71 Å and 2 K at 3.33 Å", "Se2": "1 Be at 2.22 Å, 2 Sc at 2.69 Å and 3 K (2 at 3.35 and 1 at 3.76 Å)"}, "shortest_distances_of_other_pairs_Å": {"Be–Sc": 3.26, "K–K": 3.85, "Be–Be": 3.85, "Sc–Sc": 3.85}, "lowest_mixture_of_other_formulas": [{"formula": "KScSe2", "space_group": "R-3m", "share_of_atoms": 0.667, "formation_energy_eV_per_atom": -1.881, "structure_is_by_analogy": true}, {"formula": "BeSe", "space_group": "F-43m", "share_of_atoms": 0.333, "formation_energy_eV_per_atom": -0.939, "structure_is_from": "the Materials Project"}], "energy_above_that_mixture_meV_per_atom": 6}, "notes_on_the_results": {"notes": ["Through its 4 Se, Be shares edges with 4 Sc, and corners with 2 Be (Be–Se–Be 109°). Through its 6 Se, Sc shares edges with 4 Be and 2 Sc, and corners with 2 Sc (Sc–Se–Sc 144°). That count leaves out K.", "The formation energy is relative to bcc K, hcp Be, hcp Sc (ferromagnetic in r²SCAN, unlike the real metal; the moments lower that metal by about 40 meV per Sc atom) and trigonal Se.", "No moments survive from a start with parallel spins.", "The band gap is indirect, from Γ to the zone-boundary point k = (0, 1, 0). The least direct gap lies at the zone-boundary point k = (0, 1, 0). Here k is in the reciprocal axes of the conventional cell."]}, "run_times": {"relaxation_and_ground_state": ["The learned potential PET-MAD, first guess at the structure, which DFT may not use (12 atoms): 11 s on 4 vCPUs (Intel Xeon).", "r²SCAN single point, 2 runs (12 atoms): 11 s (48 k-points, spin-polarised) and 17 s (144 k-points) on 4 vCPUs (Intel Xeon).", "r²SCAN relaxation (12 atoms, 48 k-points, 4 steps): 14 s on 4 vCPUs (Intel Xeon).", "r²SCAN single point with band energies (12 atoms, 48 k-points, bands at 66 k-points): 7 s on 16 vCPUs (AMD EPYC).", "r²SCAN single point with band energies, 2 runs (12 atoms, 48 k-points): 9 s (bands at 7 k-points) and 17 s (bands at 17 k-points) on 4 vCPUs.", "Together these used 7.1 vCPU-minutes."]}}